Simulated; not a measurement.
{"fragment": "CCC", "formula": "C3", "face": "Rh(111)", "about": "Part of a survey of atoms and small clusters of C, B, Si and P, some with N or O, which a precursor or co-reactant might leave in the thermal atomic layer deposition of Rh on itself. The slab was cut from the crystal at rev-vdW-DF2's lattice (a = 3.811 Å), and is 6.6 Å thick, with its lowest 50% of atoms held. In rev-vdW-DF2's tests of this slab with Cl, CO and an adatom, a finer k-mesh than the energies' moved an energy of adsorption by up to 0.01 eV (0.6%), a wider cell (where the site was the same) by 0.04 eV (2.1%), and more held layers by 0.06 eV (3.0%), where the percentages are of those energies' mean size. The clean slab has no moment in rev-vdW-DF2, but r²SCAN+rVV10 has a magnetic state that is 3 meV an atom lower, which isn't used.", "method": "Plane-wave PAW DFT. rev-vdW-DF2 made the structures and vibrations, from starts that learned potentials proposed, and r²SCAN+rVV10, optB88-vdW and RPBE are single points on those structures. optB88-vdW is close kin to rev-vdW-DF2, so their agreement shows little, and RPBE has no dispersion, so it binds large fragments too weakly. A star marks what is adsorbed. Each fragment is alone in its cell on a clean face, where a film that grows is crowded and rough. Energies are electronic, with no zero-point energy unless they say so. The slab is Rh64, with its lowest 32 atoms held, in a cell of 1.01 nm² by 22.5 Å, with a dipole correction. Its k-mesh is 2×2 shifted for structures and 3×3 shifted for energies, which are extrapolated from a Gaussian smearing of 0.2 eV. Each energy had a search for lower electronic states. rev-vdW-DF2's also tested for a magnet, and the other methods have spin only where it found one. Free molecules and solids were relaxed in rev-vdW-DF2 too, in cells and meshes of their own, and each method has one cutoff for them and the slab. Atoms count as bonded within 1.22 times the sum of their covalent radii plus 0.1 Å, and hollows of different stacking aren't told apart. Wavenumbers are with the slab held still, so by the reduced mass the stretch of a bond to one of its atoms is too low, by up to about half where that atom is much the lighter.", "search": "The learned potential PET-MAD relaxed 112 starts, which were made by docking it at random sites. It then tried 64 changes to the lowest. Another learned potential relaxed 144 more starts. DFT relaxed 3 of the proposed structures.", "known_errors": ["Against 9 binding energies of H, O and small molecules on Ru, Rh and Ir, derived from measurements, the mean absolute error was 0.33 eV (29% of the mean size) in rev-vdW-DF2, 0.49 (43%) in r²SCAN+rVV10, 0.33 (29%) in optB88-vdW and 0.29 (25%) in RPBE. In rev-vdW-DF2, all of them were too strong. RPBE's error is mostly that of NH₃ and two alkanes, which it binds too weakly or not at all. In rev-vdW-DF2, 7 differences between them of over 0.2 eV (0.61 on average) were 25% off, and 100% had the right sign. So rev-vdW-DF2 missed our pass mark (0.2 eV and 25%, with differences under 50% off and 85% right in sign). Trends between faces are barely tested. No measured case had a halogen, a precursor or a large ligand, or was on Mo or a compound.", "No measured case had B, Si, P, a bare cluster or a C–C scission, and the error in an energy of formation grows with each atom.", "A random 75 early fragments were searched again, about three times as hard and from another seed. In rev-vdW-DF2 that found a state over 0.1 eV lower (3% of a mean formation energy) in 6 of them, by at most 0.8 eV. The larger ones among them had had about 50 to 65 starts on PET-MAD, where later ones have 112."], "formation_energy_eV": {"reaction": "3 CH4(g) → CCC* + 6 H2(g)", "rev-vdW-DF2": 5.15, "r²SCAN+rVV10": 5.47, "optB88-vdW": 5.28, "RPBE": 6.14, "range": "0.99 eV, 18% of their mean size (0.32 eV without RPBE)", "signs": "agree"}, "formation_energy_per_atom_eV": {"rev-vdW-DF2": 1.72, "r²SCAN+rVV10": 1.82, "optB88-vdW": 1.76, "RPBE": 2.05}, "in_rev-vdW-DF2": {"bonded": "C to 3 Rh (×2); C to 1 Rh", "bonds_to_the_slab_Å": {"C1–Rh(s)": [2.0, 2.01, 2.14], "C2–Rh(s)": [2.11], "C3–Rh(s)": [2.01, 2.01, 2.14]}, "own_bonds_Å": {"C1–C2": 1.38, "C2–C3": 1.38}, "bader_charge_e": -0.75, "bader_charges_e": {"C1": -0.25, "C2": -0.25, "C3": -0.25}, "work_function_eV": {"clean": 5.43, "with_it": 5.46}, "d_band_centre_of_the_bonded_atoms_when_clean_eV": -1.77, "largest_move_of_a_slab_atom_Å": 0.17, "wavenumbers_cm-1": "216 264 364 397 453 465 482 1037 1392", "poses_and_their_eV_above_it_on_the_structures_mesh": [["C to 3 Rh (×2); C to 1 Rh", 0.0], ["C to 3 Rh (×2); C to 1 Rh", 0.09]], "structure_Å": "C1 0.00 0.00 1.33; C2 1.31 0.11 1.75; C3 2.61 -0.01 1.33; Rh(s) -1.40 -0.86 0.17; Rh(s) -0.07 1.56 0.08; Rh(s) 1.30 -0.98 -0.06; Rh(s) 2.66 1.56 0.09; Rh(s) 4.01 -0.86 0.17"}, "run_times": ["a search for a fragment's poses with the learned potential PET-MAD (67 atoms): 333 s on 16 vCPUs (Intel Xeon).", "relaxations with a learned potential, and not DFT (67 atoms): 12 s on one shared H100.", "rev-vdW-DF2 relaxation of a slab, 4 runs (64 to 67 atoms): 27 to 223 s each on 16 vCPUs (AMD EPYC, Intel Xeon).", "rev-vdW-DF2 single point on a slab, with a search for lower electronic states, 3 runs (64 to 67 atoms): 21 to 254 s each on 16 vCPUs (AMD EPYC).", "r²SCAN+rVV10 single point on a slab, with a search for lower electronic states, 2 runs (64 to 67 atoms): 103 to 437 s each on 16 vCPUs (AMD EPYC, Intel Xeon).", "optB88-vdW single point on a slab, with a search for lower electronic states, 2 runs (64 to 67 atoms): 43 to 140 s each on 16 vCPUs (AMD EPYC, Intel Xeon).", "RPBE single point on a slab, with a search for lower electronic states, 2 runs (64 to 67 atoms): 26 to 36 s each on 16 vCPUs (AMD EPYC).", "rev-vdW-DF2 force constants of an adsorbate by finite differences in the DFT code (67 atoms): 316 s on 16 vCPUs (Intel Xeon)."]}